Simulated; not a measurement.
{"molecule": "RuH3", "what": "The cross section and rate for the ionisation of ruthenium trihydride by electrons, with its polarisability, in the gas", "formula": "H3Ru", "about": "Each species is calculated as one molecule in vacuum, in its lowest form found. Molecules are chosen to fill series, and some have never been made.", "series": ["The ions of MH3, in the gas", "The ions of RuH2X, in the gas", "The ions of RuX3, in the gas", "The ions of RuHₙ, in the gas", "The ions of RuH₃₋ₙFₙ, in the gas", "The ions of RuH₃₋ₙClₙ, in the gas"], "method": {"structure": "The lowest form found of the neutral, a doublet, from starts that the learned potential OrbMol-v2 proposed. It was relaxed in ωB97X-D3(BJ), in PySCF.", "cross_section": "The binary-encounter-Bethe (BEB) model of Kim and Rudd (Phys. Rev. A 50, 3954), a formula with no fitted constant, on the binding and kinetic energies of Hartree–Fock orbitals from PySCF 2.15.1. Those are in def2-TZVP. The level with the largest share (97%) of the orbital that ωB97X-D3(BJ)'s ion lacks is moved to ωB97M-V's vertical ionisation energy, as is any that lies above that, and the others keep Hartree–Fock's energies, which are often too deep. The rates depend strongly on those levels, so they're rougher than the peak. It's the total over all the ions that a collision gives, but leaves out excitation followed by autoionisation. Orbitals of like energies are listed together. Atoms beyond Ne have that basis uncontracted, and SBKJC core potentials, after Huo and Kim (Chem. Phys. Lett. 319, 576). Ionisation from those cores is left out.", "on_G₀W₀'s_levels": "The same sum, on ωB97X-D3(BJ)'s orbitals in that basis, with their binding energies from PySCF's G₀W₀ (density-fitted, by analytic continuation), and with no level moved. Each estimates a band of the photoelectron spectrum, without spin–orbit coupling, though beyond about 20 eV a real band often breaks up into satellites. Levels that DFT puts deeper than 40 eV only keep DFT's energies, and are marked so. A level's make-up is Löwdin's, in the free atoms' orbitals. Each spin has levels of its own, which only roughly stand for the ion's multiplets.", "dipole_and_polarisability": "ωB97M-V without its VV10 term, in PySCF, with all electrons in x2c-TZVPPall and diffuse functions. The polarisability is the electronic part alone, from the dipole in small static fields."}, "checks_against_measurements": ["On 1 measured peak cross section of a transition metal's compound, BEB on Hartree–Fock's levels is off by 0.30 Å² (2.0%), but that is too few to judge. BEB on G₀W₀'s levels is off by 9.7%.", "The rates, and the cross sections away from the peak, aren't checked.", "On 23 measured first photoelectron bands of transition metals' compounds (mostly closed shells), G₀W₀ is off by a mean of 0.25 eV (2.6%) and at most 0.7 eV, which passes the limit of 5% that was set beforehand. Their deeper levels aren't checked.", "On 16 measured polarisabilities (of hydrides, halides, three metallocenes and OsO4), ωB97M-V is off by a mean of 0.31 Å³ (3.6%), which passes the limit of 6% that was set beforehand, as do its trends. It had no case like this one, so this counts as unchecked."], "vertical_ionisation_energy_eV": {"ωB97M-V": 8.92, "PBE0-D3(BJ)": 8.84, "r²SCAN-D4": 8.85, "B2GP-PLYP-D3(BJ)": 8.89, "CCSD(T)": 8.86}, "Hartree–Fock_orbitals_[binding_eV,kinetic_eV,electrons]": [[10.5, 18.1, 1], [11.0, 64.2, 2, "moved to the ionisation energy"], [12.0, 16.1, 1], [12.0, 68.4, 2], [12.6, 33.2, 2], [12.9, 42.0, 2], [13.2, 65.2, 1], [58.6, 60.0, 3], [61.5, 59.7, 3], [86.2, 37.3, 1], [88.7, 37.1, 1]], "BEB_cross_section_Å²": {"10 eV": 0.115, "12 eV": 0.457, "15 eV": 1.66, "20 eV": 3.51, "30 eV": 5.66, "50 eV": 7.09, "70 eV": 7.29, "100 eV": 7.03, "200 eV": 5.6, "500 eV": 3.33, "1000 eV": 2.03}, "its_peak": {"eV": 69, "Å²": 7.29}, "BEB_rate_coefficient_for_Maxwellian_electrons_m³_per_s": {"kT = 2 eV": {"value": 2.8e-16, "with_the_methods'_highest_and_lowest_ionisation_energies": [2.8e-16, 2.9e-16]}, "kT = 3 eV": {"value": 2.1e-15, "with_the_methods'_highest_and_lowest_ionisation_energies": [2.1e-15, 2.2e-15]}, "kT = 5 eV": {"value": 1.3e-14, "with_the_methods'_highest_and_lowest_ionisation_energies": [1.3e-14, 1.3e-14]}, "kT = 10 eV": {"value": 5.9e-14, "with_the_methods'_highest_and_lowest_ionisation_energies": [5.9e-14, 5.9e-14]}}, "on_G₀W₀'s_levels": {"G₀W₀_levels_[binding_eV,kinetic_eV,electrons,make-up]": [[8.9, 64.6, 2, "100% Ru 4d"], [9.4, 65.6, 2, "100% Ru 4d"], [9.9, 48.2, 1, "63% Ru 4d, 21% H 1s"], [11.2, 17.0, 1, "70% H 1s, 23% Ru 5s"], [11.4, 33.1, 1, "50% H 1s, 35% Ru 4d"], [11.9, 38.2, 2, "51% Ru 4d, 48% H 1s"], [12.1, 40.6, 2, "55% Ru 4d, 44% H 1s"], [52.5, 60.2, 5, "99% Ru 4p", "DFT's"], [53.6, 60.1, 1, "99% Ru 4p", "DFT's"], [76.2, 37.4, 2, "97% Ru 4s", "DFT's"]], "BEB_cross_section_Å²": {"10 eV": 0.172, "12 eV": 0.786, "15 eV": 2.3, "20 eV": 4.3, "30 eV": 6.57, "50 eV": 8.05, "70 eV": 8.26, "100 eV": 7.95, "200 eV": 6.3, "500 eV": 3.72, "1000 eV": 2.26}, "its_peak": {"eV": 68, "Å²": 8.27}, "BEB_rate_coefficient_for_Maxwellian_electrons_m³_per_s": {"kT = 2 eV": 4.1e-16, "kT = 3 eV": 2.9e-15, "kT = 5 eV": 1.6e-14, "kT = 10 eV": 7e-14}, "agreement": "Its first level, at 8.91 eV, is within 1% of ωB97M-V's vertical ionisation energy without its spin–orbit shift. Its peak is 13% above that on Hartree–Fock's levels, and its rate at kT = 3 eV is 37% above theirs."}, "in_ωB97M-V": {"dipole_moment_D": 2.55, "mean_polarisability_Å³": 6.18}, "atoms_in_ωB97X-D3(BJ)_Å": "Ru 0.000 0.000 0.000; H -0.151 1.234 -0.944; H -0.680 0.551 1.293; H 1.504 0.133 0.396", "run_times": ["ωB97X-D3(BJ) relaxations of a neutral species, with its vibrations, and its single points in four functionals and with spin–orbit coupling, and its ions at that structure, its Hartree–Fock orbitals and its dipole in small fields, in PySCF (4 atoms): 299 s on 4 vCPUs (AMD EPYC).", "ωB97X-D3(BJ) single points of a neutral and its cation, with the neutral's Hartree–Fock orbitals and G0W0 levels, in PySCF (4 atoms): 17 s on 4 vCPUs (Intel Xeon)."]}